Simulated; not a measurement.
{"series": "elimination from an adsorbed fragment, as the reaction changes (crystal: Si; face: (001)-2×1; cover of the other sites: none; bridging neighbouring atoms of two dimers in one row (Si and Si))", "what_changes": "the reaction", "about": "These values are gathered from the members' own records, and the series may have further members that aren't given here. A pair of members is compared in the methods that have both. The methods disagree on it if two put it in opposite orders, each by more than any stated margin, and it's otherwise too close to tell if one is within that margin. Signs are counted likewise. A percentage is null where the mean size is within the margin. Agreement between methods doesn't show that they're right.", "quantities": [{"quantity": "the barrier from the lowest earlier minimum on the surface to the saddle, in eV", "methods_and_checks": ["Plane-wave PAW DFT on slabs in the DFT code, with no zero-point terms. A learned potential proposed the structures, r²SCAN+rVV10 converged them, and any other method is a single point on those. This sort of step hasn't been checked against measurements. Where 17 of our saddles' energies from the gas were set against experiments, mostly for small molecules on silicon and metals, r²SCAN+rVV10 was off by 0.38 eV on average (70% of their mean size), and too low in 16. On the same structures the error was 0.30 eV (55%) in rev-vdW-DF2, 0.28 eV (51%) in RPBE. RPBE has no dispersion term, so can put a state that dispersion binds, as it does a large adsorbed molecule, far too high. The methods' agreement is therefore also counted without it."], "members": [{"member": "GeH₂* → Ge* + H₂(g)", "note": "Its own record lists a doubt.", "r²SCAN+rVV10": 1.74, "HSE06-D3(BJ)": 1.81, "rev-vdW-DF2": 1.58, "RPBE": 1.64}, {"member": "SiHCl* → Si* + HCl(g)", "note": "Only a part of the step has a saddle."}, {"member": "SiH₂* → Si* + H₂(g)", "r²SCAN+rVV10": 1.95, "HSE06-D3(BJ)": 1.99, "rev-vdW-DF2": 1.84, "RPBE": 1.85}, {"member": "SnH₂* → Sn* + H₂(g)", "note": "Its own record says why its value may be off, so it's left out here."}], "agreement": {"margin": 0.03, "all methods but RPBE": {"on_each_member's_sign": {"agree": 2, "disagree": 0}, "on_each_pair's_order": {"agree": 1, "disagree": 0}}, "all methods": {"on_each_member's_sign": {"agree": 2, "disagree": 0}, "on_each_pair's_order": {"agree": 1, "disagree": 0}}, "HSE06-D3(BJ) against r²SCAN+rVV10": {"on_each_member's_sign": {"agree": 2, "disagree": 0}, "on_each_pair's_order": {"agree": 1, "disagree": 0}, "mean_difference": 0.055, "mean_absolute_difference_as_percent_of_the_mean_size": 3.0, "mean_absolute_difference_in_changes_between_members_as_percent_of_their_mean_size": 14.3}, "rev-vdW-DF2 against r²SCAN+rVV10": {"on_each_member's_sign": {"agree": 2, "disagree": 0}, "on_each_pair's_order": {"agree": 1, "disagree": 0}, "mean_difference": -0.135, "mean_absolute_difference_as_percent_of_the_mean_size": 7.3, "mean_absolute_difference_in_changes_between_members_as_percent_of_their_mean_size": 23.8}, "RPBE against r²SCAN+rVV10": {"on_each_member's_sign": {"agree": 2, "disagree": 0}, "on_each_pair's_order": {"agree": 1, "disagree": 0}, "mean_difference": -0.1, "mean_absolute_difference_as_percent_of_the_mean_size": 5.4, "mean_absolute_difference_in_changes_between_members_as_percent_of_their_mean_size": 0.0}}}, {"quantity": "the largest rise on the whole way from the reactants to the products, any desorption included, in eV", "methods_and_checks": ["Plane-wave PAW DFT on slabs in the DFT code, with no zero-point terms. A learned potential proposed the structures, r²SCAN+rVV10 converged them, and any other method is a single point on those. This sort of step hasn't been checked against measurements. Where 17 of our saddles' energies from the gas were set against experiments, mostly for small molecules on silicon and metals, r²SCAN+rVV10 was off by 0.38 eV on average (70% of their mean size), and too low in 16. On the same structures the error was 0.30 eV (55%) in rev-vdW-DF2, 0.28 eV (51%) in RPBE. RPBE has no dispersion term, so can put a state that dispersion binds, as it does a large adsorbed molecule, far too high. The methods' agreement is therefore also counted without it."], "members": [{"member": "GeH₂* → Ge* + H₂(g)", "note": "Its own record lists a doubt.", "r²SCAN+rVV10": 1.74, "HSE06-D3(BJ)": 1.81, "rev-vdW-DF2": 1.58, "RPBE": 1.64}, {"member": "SiHCl* → Si* + HCl(g)", "note": "Its own record lists a doubt.", "r²SCAN+rVV10": 2.22, "HSE06-D3(BJ)": 2.11, "rev-vdW-DF2": 2.04, "RPBE": 1.64}, {"member": "SiH₂* → Si* + H₂(g)", "r²SCAN+rVV10": 1.95, "HSE06-D3(BJ)": 1.99, "rev-vdW-DF2": 1.84, "RPBE": 1.85}, {"member": "SnH₂* → Sn* + H₂(g)", "note": "Its own record says why its value may be off, so it's left out here."}], "agreement": {"margin": 0.03, "all methods but RPBE": {"on_each_member's_sign": {"agree": 3, "disagree": 0}, "on_each_pair's_order": {"agree": 3, "disagree": 0}}, "all methods": {"on_each_member's_sign": {"agree": 3, "disagree": 0}, "on_each_pair's_order": {"agree": 1, "disagree": 1, "too_close_to_tell": 1}}, "HSE06-D3(BJ) against r²SCAN+rVV10": {"on_each_member's_sign": {"agree": 3, "disagree": 0}, "on_each_pair's_order": {"agree": 3, "disagree": 0}, "mean_difference": 0.0, "mean_absolute_difference_as_percent_of_the_mean_size": 3.7, "mean_absolute_difference_in_changes_between_members_as_percent_of_their_mean_size": 37.5}, "rev-vdW-DF2 against r²SCAN+rVV10": {"on_each_member's_sign": {"agree": 3, "disagree": 0}, "on_each_pair's_order": {"agree": 3, "disagree": 0}, "mean_difference": -0.15, "mean_absolute_difference_as_percent_of_the_mean_size": 7.6, "mean_absolute_difference_in_changes_between_members_as_percent_of_their_mean_size": 14.6}, "RPBE against r²SCAN+rVV10": {"on_each_member's_sign": {"agree": 3, "disagree": 0}, "on_each_pair's_order": {"agree": 1, "disagree": 1, "too_close_to_tell": 1}, "mean_difference": -0.26, "mean_absolute_difference_as_percent_of_the_mean_size": 13.2, "mean_absolute_difference_in_changes_between_members_as_percent_of_their_mean_size": 100.0}}}, {"quantity": "the reaction energy, in eV", "methods_and_checks": ["Plane-wave PAW DFT on slabs in the DFT code, with no zero-point terms. A learned potential proposed the structures, r²SCAN+rVV10 converged them, and any other method is a single point on those. This sort of step hasn't been checked against measurements. Where 17 of our saddles' energies from the gas were set against experiments, mostly for small molecules on silicon and metals, r²SCAN+rVV10 was off by 0.38 eV on average (70% of their mean size), and too low in 16. On the same structures the error was 0.30 eV (55%) in rev-vdW-DF2, 0.28 eV (51%) in RPBE. RPBE has no dispersion term, so can put a state that dispersion binds, as it does a large adsorbed molecule, far too high. The methods' agreement is therefore also counted without it."], "members": [{"member": "GeH₂* → Ge* + H₂(g)", "note": "Its own record lists a doubt.", "r²SCAN+rVV10": 0.63, "HSE06-D3(BJ)": 0.67, "rev-vdW-DF2": 0.4, "RPBE": 0.36}, {"member": "SiHCl* → Si* + HCl(g)", "note": "Its own record lists a doubt.", "r²SCAN+rVV10": 2.11, "HSE06-D3(BJ)": 2.11, "rev-vdW-DF2": 1.93, "RPBE": 1.62}, {"member": "SiH₂* → Si* + H₂(g)", "r²SCAN+rVV10": 1.26, "HSE06-D3(BJ)": 1.29, "rev-vdW-DF2": 1.09, "RPBE": 1.02}, {"member": "SnH₂* → Sn* + H₂(g)", "note": "Its own record lists a doubt. In RPBE another of its products lies lower. In its lowest product a fragment is also bonded to a further atom of the surface, and other members may have missed such a form.", "r²SCAN+rVV10": 0.16, "HSE06-D3(BJ)": 0.17, "rev-vdW-DF2": -0.05, "RPBE": -0.07}], "agreement": {"margin": 0.03, "all methods but RPBE": {"on_each_member's_sign": {"agree": 3, "disagree": 1}, "on_each_pair's_order": {"agree": 6, "disagree": 0}}, "all methods": {"on_each_member's_sign": {"agree": 3, "disagree": 1}, "on_each_pair's_order": {"agree": 6, "disagree": 0}}, "HSE06-D3(BJ) against r²SCAN+rVV10": {"on_each_member's_sign": {"agree": 4, "disagree": 0}, "on_each_pair's_order": {"agree": 6, "disagree": 0}, "mean_difference": 0.02, "mean_absolute_difference_as_percent_of_the_mean_size": 1.9, "mean_absolute_difference_in_changes_between_members_as_percent_of_their_mean_size": 2.2}, "rev-vdW-DF2 against r²SCAN+rVV10": {"on_each_member's_sign": {"agree": 3, "disagree": 1}, "on_each_pair's_order": {"agree": 6, "disagree": 0}, "mean_difference": -0.197, "mean_absolute_difference_as_percent_of_the_mean_size": 19.0, "mean_absolute_difference_in_changes_between_members_as_percent_of_their_mean_size": 3.2}, "RPBE against r²SCAN+rVV10": {"on_each_member's_sign": {"agree": 3, "disagree": 1}, "on_each_pair's_order": {"agree": 6, "disagree": 0}, "mean_difference": -0.307, "mean_absolute_difference_as_percent_of_the_mean_size": 29.6, "mean_absolute_difference_in_changes_between_members_as_percent_of_their_mean_size": 12.5}}}]}